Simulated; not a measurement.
{"formula": "PdTe5", "space_group": "P2/m", "property": "orbital make-up of the electronic states", "method": {"name": "r²SCAN+rVV10, with Löwdin's projections of the states", "program": "our DFT code", "known_error": "In our tests on 61 crystals, our DFT code and VASP agreed within 0.05 eV on a centre and 1 point on a share nine times in ten, but another choice of orbitals often changes a share by 10 to 60% of itself, and typically moves a centre by 0.1 eV, or by 0.3 for an early metal's d and 0.7 for a metal's p."}, "notes": ["Our DFT code projects the states on free atoms' orbitals, made orthogonal by Löwdin's method, and our own script averages over energy, so counts and shares are approximate.", "A shell's centre is the mean energy of the middle 80% of its filled states, over all its element's atoms, and its marks are the means around their 10% and 90% points. Its count includes its share of the bonds, so a formally empty shell has one too.", "Energies are from the Fermi level, and states are counted down to −12 eV, or −17 for Te 5s and Te 5p. A shell may have gaps between its marks, so its centre is a mean and needn't be a level. Weight in a distant band can pull a mark far out, and the centre too.", "Densities of states are of both spins, and are converged to about 5%, except beside narrow peaks and in dips. Those at the Fermi level are averaged over about 0.1 eV, so beside a steep edge they take in its tail.", "The rest of the states lies in shells that aren't named, such as most elements' outer s, or in no orbital, as between the atoms. Most metals' empty p shells aren't projected on, so their neighbours' counts and shares take in part of that weight.", "These states are calculated without spin–orbit coupling, which would split Te 5p."], "values": {"filled_shells": {"Pd 4d": {"electrons_per_atom": 9.1, "centre_eV": -3.71, "lower_mark_eV": -5.2, "upper_mark_eV": -2.2}, "Te 5s": {"electrons_per_atom": 1.9, "centre_eV": -11.55, "lower_mark_eV": -13.3, "upper_mark_eV": -6.5}, "Te 5p": {"electrons_per_atom": 4.0, "centre_eV": -3.34, "lower_mark_eV": -6.5, "upper_mark_eV": -0.8}}, "states_at_the_fermi_level_per_eV_per_atom": 0.38, "mean_states_per_eV_per_atom_in_ranges_from_the_fermi_level": {"−1.5 to 0 eV": 0.56, "−0.3 to 0 eV": 0.38, "0 to 0.3 eV": 0.37, "0 to 1.5 eV": 0.51}, "shares_at_the_fermi_level_percent": {"Te 5p": 80, "Pd 4d": 11, "Te 5s": 5, "the rest": 3}, "states_at_the_fermi_level_per_eV_per_atom_of_its_element": {"Pd 4d": 0.25, "Te 5s": 0.024, "Te 5p": 0.36}}, "structure": {"cell": {"a": 5.151, "b": 4.136, "c": 8.07, "beta": 90.84}, "sites": [["Pd", "1a", 0, 0, 0], ["Te", "1f", 0, 0.5, 0.5], ["Te", "2m", 0.275, 0, 0.2877], ["Te", "2n", 0.2983, 0.5, 0.8784]], "relaxed_in": "r²SCAN+rVV10", "starting_structure": "a calculated one from the Alexandria database"}, "ground_state": {"method": "r²SCAN+rVV10", "program": "our DFT code", "energy_above_hull_meV_per_atom": 29, "magnetic_order": "none"}, "notes_on_the_results": {"notes": ["Within 1.5 eV of the Fermi level the density of states, per eV and atom and averaged over about 0.1 eV, is highest (0.77) at −1.35 eV. Within 1.5 eV of the Fermi level it is lowest (0.36) at +0.25 eV."]}, "run_times": {"this_property": ["Our DFT code, r²SCAN+rVV10 single point with density of states (6 atoms, 315 k-points, 1,664-point k-mesh for the density of states): 19 s on 16 vCPUs (AMD EPYC)."]}}